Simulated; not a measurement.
{"formula": "Zr3Cu4Sn4", "space_group": "Immm", "property": "Bader charges", "method": {"name": "r²SCAN, with Bader's analysis of the density", "program": "our DFT code", "known_error": "In our tests on over 100 crystals, our DFT code's and VASP's mean charges of an element differed by 0.01 e in the median, and by about 0.3 e at most, in perchlorates, where our DFT code's match a calculation with all the electrons."}, "notes": ["Sites are numbered by element in the order of the structure's list, and are given only where an element's atoms differ by 0.05 e or more.", "A Bader charge is not an oxidation state: in a salt it's usually smaller, and in an alloy it also counts how the atoms share the space.", "Our own script averages the atoms' charges, and gives any maximum of the density on a bond between two like atoms of a non-metal or metalloid to those atoms.", "Electrons between the atoms, as in an electride, count as an atom's unless the density has a maximum there.", "The values leave out spin–orbit coupling."], "structure": {"cell": {"a": 4.273, "b": 6.81, "c": 14.061}, "sites": [["Zr", "2a", 0, 0, 0], ["Zr", "4j", 0.5, 0, 0.374], ["Cu", "8l", 0, 0.3079, 0.3268], ["Sn", "4h", 0, 0.2081, 0.5], ["Sn", "4i", 0, 0, 0.2145]], "relaxed_in": "r²SCAN", "starting_structure": "a calculated one from the Open Quantum Materials Database"}, "values": {"mean_charges_e": {"Zr": 1.39, "Cu": -0.38, "Sn": -0.67}, "charges_of_unlike_sites_e": {"Zr1": 1.33, "Zr2": 1.43, "Sn1": -0.94, "Sn2": -0.39}, "mean_basin_volumes_Å3": {"Zr": 16.5, "Cu": 14.9, "Sn": 23.8}}, "ground_state": {"method": "r²SCAN", "program": "our DFT code", "energy_above_hull_meV_per_atom": 63, "magnetic_order": "none"}, "run_times": {"this_property": ["Our DFT code, r²SCAN single point with Bader charges (11 atoms, 432 k-points): 60 s on 4 vCPUs (Intel Xeon)."]}}